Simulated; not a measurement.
{"material": "amorphous SiO₂/largely crystalline HfO₂ with an oxide layer of Gd", "family": "dipole layers between amorphous silica and largely crystalline hafnia", "design": {"dopant": "Gd", "codopant": null, "share": 50}, "added_cations_1e14_per_cm2": {"Gd": 7.26}, "method": "Learned potentials made this structure. NEP89 quenched the two films, and PET-MAD relaxed them, and then, with every mass set to 25 u, melted the middle of the stack at 5000 K, held it at 3200 K for 4.5 ps, cooled it to 1400 K in 9 ps and then to 100 K, and relaxed it. r²SCAN in VASP at 420 eV (PAW, Γ point, dipole correction) then relaxed it for up to 12 steps, towards 0.12 eV/Å. Atoms tagged 0 stayed where the potentials put them, and those tagged 2 moved as one body. A threshold shift is the vacuum step of a blank, which is the same stack with a layer of HfO₂, less this stack's. The learned potential is poor for open 4f shells, so it melted Y in place of Gd, and only the DFT relaxation tells the two apart. There Gd is trivalent, with its 4f electrons held in the core, so their levels are left out of the gap. Our DFT code has no PAW file of Eu, Gd or Yb with 4f in the core, so VASP calculated these cells. The undoped ones are our DFT code's.", "check_against_measurements": "This method missed its check: for six elements, differences between mean shifts were 0.32 V off, where 0.25 was allowed and predicting no change gives 0.44. That supports a large change's direction, and not its size. The other quantities are unchecked. Measured with Gd alone, in other stacks: about −0.35 V from a cap of unknown dose, though +0.11 V without the gate's silicon overlayer (Caraveo-Frescas et al., Applied Physics Letters, 2012).", "limits": "There is no silicon channel, gate metal or fixed charge, and the layer was put at the interface by hand. The potentials have no explicit long-range electrostatics. PET-MAD's energies favour large dipoles more than r²SCAN's do, so it probably exaggerates differences between layers. The slab's free faces can set its gap. The melt's height is fixed by an assumed volume for each oxide, which the added thickness mostly repeats.", "note": "This is one small glass. Its step scatters from glass to glass by 0.6 to 1.2 V, depending on the layer, so only the mean of many is a prediction. A state's shares are of its weight inside VASP's PAW spheres, and another division would give other shares.", "zero_of_the_shifts": "The blank only adds HfO₂ to HfO₂, which should shift nothing, yet its vacuum step lies 0.26 ± 0.05 V from that of the stack with no layer, for an unknown cause. So the zero of these shifts is unsure by about that much, and those from the blank were mostly more negative than the measured ones.", "threshold_shift_of_all_cells_V": {"mean": -0.396, "standard_error": 0.07, "cells": 127, "mean_from_the_stack_with_no_layer": -0.132}, "r2SCAN": {"vacuum_step_hafnia_less_silica_eV": -2.284, "slab_gap_eV": 3.601, "highest_filled_state_shares": {"O": 0.93, "Si": 0.0, "Hf": 0.0, "Gd": 0.07}, "lowest_empty_state_shares": {"O": 0.14, "Si": 0.0, "Hf": 0.86, "Gd": 0.0}, "threshold_shift_V": 0.666, "largest_force_left_eV_per_angstrom": 0.213, "dopants": {"Gd": {"effective_coordination_number": 4.82, "oxygen_bond_angstrom": 2.27, "share_of_its_oxygens_on_Si": 0.28, "share_of_its_oxygens_on_Hf": 0.6}}, "Si_O_Si_bridges": 44, "oxygens_on_one_Si": 8, "O_O_bonds": 0}, "structure_from_the_learned_potentials": {"cell_angstrom": [10.5, 10.5, 29.0], "elements": "O O O O Si O Si O O O O O Si O O Si Si Si O Si Si O O O Si O Si O O Si O O O Si O O O O O Si Si O O Si O O O O O Si Si O O O O O O Si Si O Si O O O Si Si O O Si O O Si O O Hf Hf O O O O O O O O O Hf Hf O Hf O Hf Hf Hf Hf O O Hf O Hf O O O O O O O O Hf Hf O Hf Hf Hf O O O Hf O O O O O O Hf O Hf O O O O O O Hf Hf O O O Hf O O O O Hf Hf O O O Gd Gd O Gd O O Gd O O O Gd O Gd O Gd O Gd", "tags": "10110000110111101011100100001110110111110001000101110100000011100101001011211212112221121211122221221211121222221122222121121111121221211112221211111111111111111111", "positions_angstrom": [[6.379, 7.866, 12.155], [8.443, 6.073, 7.755], [6.118, 2.565, 13.976], [5.071, 10.069, 11.648], [9.724, 2.888, 8.237], [2.887, 0.908, 7.941], [4.263, 3.494, 6.909], [10.034, 6.24, 5.745], [0.692, 9.251, 10.112], [0.048, 8.904, 12.625], [4.219, 4.968, 6.242], [9.611, 7.932, 14.94], [3.606, 1.791, 9.129], [5.517, 5.669, 9.859], [4.016, 3.601, 12.466], [7.697, 0.242, 5.766], [0.383, 2.333, 12.334], [8.454, 5.959, 6.122], [7.001, 1.498, 11.018], [2.864, 3.722, 11.299], [6.796, 5.097, 10.646], [3.634, 6.554, 8.104], [2.22, 6.694, 5.939], [0.937, 0.874, 11.753], [1.938, 1.7, 6.855], [7.77, 4.581, 5.532], [6.352, 8.117, 6.026], [4.83, 7.526, 5.882], [7.449, 4.068, 9.495], [5.928, 0.359, 10.54], [9.404, 2.63, 11.671], [3.028, 2.708, 6.153], [8.916, 8.764, 8.86], [8.62, 5.203, 9.114], [8.655, 2.882, 7.049], [9.169, 1.779, 9.287], [3.954, 8.236, 13.1], [6.446, 4.577, 12.148], [2.887, 2.308, 10.471], [8.612, 1.535, 10.787], [7.491, 9.409, 8.409], [9.236, 10.458, 5.323], [0.541, 7.594, 7.84], [0.113, 10.022, 11.434], [6.641, 9.567, 5.294], [3.904, 3.24, 8.501], [10.012, 4.357, 8.871], [6.748, 9.732, 9.761], [6.643, 8.289, 7.609], [4.024, 6.279, 9.711], [5.44, 3.846, 13.264], [4.117, 7.691, 10.528], [7.672, 0.173, 7.4], [1.62, 7.605, 14.495], [0.144, 10.117, 7.608], [0.609, 8.67, 5.439], [5.844, 3.1, 6.738], [0.024, 8.908, 8.688], [0.727, 7.261, 6.24], [7.322, 1.73, 5.214], [0.415, 8.631, 14.178], [1.392, 3.576, 11.983], [3.054, 5.135, 10.458], [1.306, 0.767, 5.682], [0.179, 10.134, 5.977], [4.894, 8.41, 11.821], [0.671, 2.4, 7.655], [0.685, 10.033, 14.917], [3.73, 6.478, 6.506], [7.495, 7.1, 5.48], [4.952, 1.025, 9.467], [7.357, 3.101, 6.12], [5.011, 5.572, 20.151], [2.235, 5.508, 19.841], [7.439, 7.268, 23.358], [1.263, 3.746, 19.626], [10.448, 7.039, 17.942], [8.586, 2.018, 23.786], [0.112, 0.016, 17.751], [8.913, 3.77, 21.973], [7.415, 2.074, 19.859], [0.134, 9.015, 20.131], [3.336, 5.514, 23.783], [0.939, 3.765, 21.78], [0.9, 9.018, 23.738], [0.934, 0.338, 19.654], [8.794, 2.127, 18.369], [8.588, 9.016, 23.786], [6.327, 3.918, 19.619], [6.187, 3.77, 21.773], [4.107, 9.034, 18.222], [3.779, 1.873, 18.404], [0.981, 7.188, 19.692], [7.439, 3.768, 23.359], [3.342, 9.022, 23.782], [6.146, 9.02, 23.727], [4.778, 9.02, 22.252], [9.139, 5.171, 16.222], [10.03, 9.019, 22.264], [3.341, 2.019, 23.782], [7.654, 8.885, 19.557], [3.658, 3.768, 21.965], [2.67, 7.764, 18.839], [5.259, 0.231, 18.19], [2.883, 3.772, 18.162], [3.662, 7.269, 21.973], [10.398, 3.661, 18.113], [4.778, 2.02, 22.252], [7.442, 0.267, 23.359], [0.897, 2.02, 23.74], [10.03, 2.019, 22.265], [2.192, 3.767, 23.363], [6.616, 0.13, 19.675], [1.922, 1.923, 16.361], [8.911, 7.271, 21.968], [6.142, 5.519, 23.73], [2.192, 7.268, 23.363], [6.188, 7.267, 21.771], [0.941, 7.271, 21.779], [5.363, 4.618, 17.825], [3.662, 0.271, 21.966], [4.662, 2.18, 16.615], [2.187, 1.99, 19.857], [2.196, 0.268, 23.364], [1.364, 4.468, 15.161], [6.521, 7.24, 19.612], [7.603, 5.552, 19.946], [10.149, 1.872, 20.022], [5.089, 9.013, 20.121], [0.894, 5.523, 23.731], [5.152, 7.326, 18.038], [8.584, 5.521, 23.782], [4.775, 5.518, 22.254], [3.732, 5.75, 18.454], [6.146, 2.021, 23.726], [5.002, 4.803, 14.564], [10.259, 5.478, 20.094], [9.054, 5.455, 18.374], [2.643, 0.036, 18.471], [8.914, 0.268, 21.973], [0.94, 0.267, 21.783], [6.189, 0.268, 21.773], [1.739, 0.023, 16.465], [10.026, 5.522, 22.258], [4.917, 2.285, 19.98], [7.718, 6.908, 17.773], [3.408, 9.248, 16.296], [6.773, 5.38, 16.209], [6.566, 1.295, 15.732], [7.747, 3.866, 18.126], [7.51, 8.258, 13.914], [7.89, 0.357, 18.072], [6.23, 7.142, 15.171], [8.653, 8.997, 17.241], [8.468, 2.157, 16.34], [8.183, 6.052, 10.474], [9.077, 0.02, 11.235], [3.966, 7.431, 14.974], [3.034, 6.015, 16.555], [10.366, 3.06, 15.687], [0.118, 2.17, 13.873], [0.641, 6.274, 15.905], [7.41, 9.774, 15.498], [3.303, 3.817, 15.813]]}, "structure_after_r2SCAN": {"cell_angstrom": [10.5, 10.5, 29.0], "elements": "O O O O Si O Si O O O O O Si O O Si Si Si O Si Si O O O Si O Si O O Si O O O Si O O O O O Si Si O O Si O O O O O Si Si O O O O O O Si Si O Si O O O Si Si O O Si O O Si O O Hf Hf O O O O O O O O O Hf Hf O Hf O Hf Hf Hf Hf O O Hf O Hf O O O O O O O O Hf Hf O Hf Hf Hf O O O Hf O O O O O O Hf O Hf O O O O O O Hf Hf O O O Hf O O O O Hf Hf O O O Gd Gd O Gd O O Gd O O O Gd O Gd O Gd O Gd", "tags": "10110000110111101011100100001110110111110001000101110100000011100101001011211212112221121211122221221211121222221122222121121111121221211112221211111111111111111111", "positions_angstrom": [[6.261, 7.829, 12.042], [8.443, 6.073, 7.755], [6.065, 2.74, 13.977], [5.037, 10.097, 11.605], [9.724, 2.888, 8.237], [2.887, 0.908, 7.941], [4.263, 3.494, 6.909], [10.034, 6.24, 5.745], [0.69, 9.253, 10.108], [0.094, 9.057, 12.63], [4.219, 4.968, 6.242], [9.508, 7.897, 14.767], [3.611, 1.793, 9.124], [5.512, 5.77, 9.852], [3.965, 3.702, 12.472], [7.697, 0.242, 5.766], [0.39, 2.375, 12.278], [8.454, 5.959, 6.122], [6.976, 1.517, 11.04], [2.851, 3.766, 11.262], [6.792, 5.194, 10.618], [3.634, 6.554, 8.104], [2.22, 6.694, 5.939], [0.934, 0.959, 11.609], [1.938, 1.7, 6.855], [7.77, 4.581, 5.532], [6.352, 8.117, 6.026], [4.83, 7.526, 5.882], [7.423, 4.119, 9.496], [5.921, 0.381, 10.514], [9.363, 2.662, 11.721], [3.028, 2.708, 6.153], [8.916, 8.767, 8.867], [8.63, 5.215, 9.109], [8.655, 2.882, 7.049], [9.16, 1.814, 9.316], [3.858, 8.332, 13.038], [6.428, 4.678, 12.114], [2.943, 2.326, 10.49], [8.586, 1.573, 10.805], [7.491, 9.409, 8.409], [9.236, 10.458, 5.323], [0.541, 7.594, 7.84], [0.115, 10.089, 11.382], [6.641, 9.567, 5.294], [3.904, 3.24, 8.501], [10.012, 4.357, 8.871], [6.767, 9.753, 9.768], [6.643, 8.289, 7.609], [4.0, 6.32, 9.691], [5.402, 3.997, 13.217], [4.011, 7.753, 10.47], [7.672, 0.173, 7.4], [1.585, 7.821, 14.527], [0.144, 10.117, 7.608], [0.609, 8.67, 5.439], [5.844, 3.1, 6.738], [0.024, 8.908, 8.688], [0.727, 7.261, 6.24], [7.322, 1.73, 5.214], [0.31, 8.74, 14.186], [1.357, 3.635, 11.896], [3.048, 5.165, 10.426], [1.306, 0.767, 5.682], [0.179, 10.134, 5.977], [4.798, 8.446, 11.752], [0.671, 2.4, 7.655], [0.338, 10.073, 15.121], [3.73, 6.478, 6.506], [7.495, 7.1, 5.48], [4.969, 1.031, 9.418], [7.357, 3.101, 6.12], [4.898, 5.76, 20.054], [2.106, 5.69, 19.737], [7.334, 7.453, 23.244], [1.162, 3.924, 19.535], [10.319, 7.205, 17.861], [8.482, 2.203, 23.671], [-0.07, 0.488, 17.731], [8.808, 3.955, 21.858], [7.313, 2.21, 19.753], [0.023, 9.202, 20.01], [3.232, 5.7, 23.669], [0.834, 3.95, 21.666], [0.795, 9.203, 23.624], [0.803, 0.556, 19.592], [8.709, 2.24, 18.276], [8.483, 9.201, 23.672], [6.234, 4.074, 19.516], [6.083, 3.955, 21.659], [3.958, 9.183, 18.178], [3.651, 2.025, 18.318], [0.854, 7.362, 19.593], [7.334, 3.953, 23.245], [3.238, 9.207, 23.668], [6.042, 9.205, 23.613], [4.674, 9.205, 22.138], [9.046, 5.285, 16.17], [9.926, 9.204, 22.149], [3.237, 2.204, 23.667], [7.484, 9.069, 19.428], [3.554, 3.953, 21.85], [2.531, 7.899, 18.719], [5.078, 0.39, 18.108], [2.796, 3.942, 18.101], [3.558, 7.454, 21.858], [10.319, 3.819, 18.033], [4.673, 2.205, 22.138], [7.337, 0.452, 23.245], [0.793, 2.205, 23.626], [9.925, 2.204, 22.15], [2.087, 3.952, 23.248], [6.46, 0.317, 19.555], [1.949, 2.025, 16.308], [8.806, 7.456, 21.853], [6.037, 5.704, 23.616], [2.087, 7.453, 23.249], [6.084, 7.452, 21.657], [0.836, 7.456, 21.664], [5.29, 4.808, 17.768], [3.557, 0.456, 21.851], [4.623, 2.389, 16.616], [2.07, 2.166, 19.749], [2.092, 0.453, 23.25], [1.294, 4.561, 15.036], [6.4, 7.39, 19.489], [7.484, 5.718, 19.854], [10.035, 2.099, 19.981], [4.948, 9.184, 20.029], [0.79, 5.708, 23.617], [5.012, 7.509, 17.928], [8.48, 5.706, 23.668], [4.671, 5.703, 22.14], [3.619, 5.905, 18.374], [6.041, 2.206, 23.612], [4.971, 5.002, 14.477], [10.145, 5.658, 20.0], [8.943, 5.602, 18.291], [2.473, 0.153, 18.431], [8.81, 0.453, 21.859], [0.836, 0.452, 21.669], [6.085, 0.453, 21.659], [1.615, 0.167, 16.466], [9.921, 5.707, 22.144], [4.811, 2.439, 19.886], [7.595, 7.045, 17.702], [3.286, 9.463, 16.255], [6.728, 5.449, 16.08], [6.483, 1.412, 15.722], [7.68, 4.001, 18.082], [7.477, 8.377, 13.752], [7.681, 0.541, 17.916], [6.235, 7.288, 15.074], [8.521, 9.133, 17.132], [8.36, 2.357, 16.256], [8.213, 6.094, 10.458], [9.061, 0.054, 11.237], [3.954, 7.609, 14.973], [2.949, 6.13, 16.47], [10.34, 3.104, 15.611], [0.26, 2.121, 13.828], [0.567, 6.367, 15.822], [7.344, 9.88, 15.384], [3.28, 3.962, 15.69]]}, "run_times": ["melt and quench of 2 cells with the learned potential PET-MAD, 64 runs (164 atoms): 2,354 to 4,982 s each on 4 vCPUs (AMD EPYC, Intel Xeon).", "r²SCAN relaxation in VASP, 128 runs (164 atoms): 1,077 to 14,718 s each on 16 vCPUs (AMD EPYC, Intel Xeon).", "HSE06 single point in VASP, 4 runs (164 atoms): 1,086 to 1,858 s each on 16 vCPUs (AMD EPYC)."]}